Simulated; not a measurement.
{"formula": "Pd4BiP", "space_group": "P2_1/m", "property": "band gap", "method": {"name": "HSE06, without phonons or spin–orbit coupling, but for the values that name the coupling", "program": "dft", "known_error": "In our tests HSE06 closed several narrow gaps, of up to 0.3 eV, and an optical one of 0.75 eV. A zero can also be false where the real crystal has a lower symmetry."}, "structure": {"cell": {"a": 4.451, "b": 6.284, "c": 7.473, "beta": 99.11}, "sites": [["Pd", "2e", 0.1254, 0.25, 0.0523], ["Pd", "2e", 0.8037, 0.25, 0.6801], ["Pd", "4f", 0.3327, 0.5233, 0.7867], ["Bi", "2e", 0.2381, 0.25, 0.4353], ["P", "2e", 0.6103, 0.25, 0.9494]], "relaxed_in": "r²SCAN", "starting_structure": "a calculated one from the Alexandria database"}, "values": {"band_gap_eV": 0.0, "band_gap_with_spin_orbit_eV": 0.0}, "ground_state": {"method": "r²SCAN", "program": "dft", "energy_above_hull_meV_per_atom": 91, "band_gap_eV": 0.0, "band_gap_with_spin_orbit_eV": 0.0, "magnetic_order": "none"}, "notes_on_the_results": {"notes": ["When HSE06 is made self-consistent with spin–orbit coupling, there is still no gap."]}, "run_times": {"this_property": ["HSE06 single point with band energies (12 atoms, 72 k-points, bands at 8 k-points): 68 s on 16 vCPUs (Intel Xeon).", "r²SCAN+SOC single point with band energies (12 atoms, 144 k-points, with a search for the band edges over many further k-points): 28 s on 16 vCPUs (Intel Xeon).", "HSE06+SOC single point with band energies (12 atoms, 72 k-points, bands at 3 k-points): 4.7 min on 32 vCPUs (Intel Xeon).", "Together these used 2.9 vCPU-hours."]}}